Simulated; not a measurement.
{"formula": "Ta3O7F", "space_group": "Cmmm", "property": "orbital make-up of the electronic states", "method": {"name": "r²SCAN, with Löwdin's projections of the states", "program": "our DFT code", "known_error": "In our tests on 61 crystals, our DFT code and VASP agreed within 0.05 eV on a centre and 1 point on a share nine times in ten, but another choice of orbitals often changes a share by 10 to 60% of itself, and typically moves a centre by 0.1 eV, or by 0.3 for an early metal's d and 0.7 for a metal's p."}, "notes": ["Our DFT code projects the states on free atoms' orbitals, made orthogonal by Löwdin's method, and our own script averages over energy, so counts and shares are approximate.", "A shell's centre is the mean energy of the middle 80% of its filled states, over all its element's atoms, and its marks are the means around their 10% and 90% points. Its count includes its share of the bonds, so a formally empty shell has one too.", "What a shell has below the lowest energy that is counted, as in the 2s bands of N, O and F, is left out, so its count can be short.", "Energies are from the valence-band top, and states are counted down to −12 eV. A shell may have gaps between its marks, so its centre is a mean and needn't be a level. Weight in a distant band can pull a mark far out, and the centre too.", "The shares of the highest filled and the lowest empty state are means over any states that are degenerate with them. Those within 0.3 eV can differ, since a flatter band nearby can outweigh that state.", "The rest of the states lies in shells that aren't named, such as most elements' outer s, or in no orbital, as between the atoms. Most metals' empty p shells aren't projected on, so their neighbours' counts and shares take in part of that weight.", "These states are calculated without spin–orbit coupling, which would split Ta 5d.", "The remaining notes are on the crystal's structure and ground state.", "The gap in r²SCAN is typically 20 to 30% too narrow, by our tests."], "caution": "The crystal's structure or ground state is in some doubt; see the notes after the results.", "structure": {"cell": {"a": 6.443, "b": 10.71, "c": 3.843}, "sites": [["Ta", "2a", 0, 0, 0], ["Ta", "4i", 0, 0.302, 0], ["O", "2d", 0, 0, 0.5], ["O", "4j", 0, 0.3147, 0.5], ["O", "8p", 0.1913, 0.1463, 0], ["F", "2b", 0.5, 0, 0]], "relaxed_in": "r²SCAN", "starting_structure": "a calculated one from the Materials Project"}, "values": {"filled_shells": {"Ta 5d": {"electrons_per_atom": 2.2, "centre_eV": -4.17, "lower_mark_eV": -6.1, "upper_mark_eV": -2.0}, "O 2p": {"electrons_per_atom": 4.9, "centre_eV": -2.73, "lower_mark_eV": -5.5, "upper_mark_eV": -0.7}, "F 2p": {"electrons_per_atom": 5.6, "centre_eV": -4.32, "lower_mark_eV": -6.4, "upper_mark_eV": -2.2}}, "shares_within_0.3_eV_of_the_valence_band_top_percent": {"O 2p": 98, "Ta 5d": 1, "the rest": 1}, "shares_within_0.3_eV_of_the_conduction_band_bottom_percent": {"Ta 5d": 96, "O 2p": 3}, "shares_of_the_highest_filled_state_percent": {"O 2p": 99}, "shares_of_the_lowest_empty_state_percent": {"Ta 5d": 100}}, "ground_state": {"method": "r²SCAN", "program": "our DFT code", "energy_above_hull_meV_per_atom": 0, "magnetic_order": "none"}, "notes_on_the_results": {"notes": ["The remaining notes are on the crystal's structure and ground state.", "Learned potentials relaxed some other structures of this formula and put them higher, and DFT didn't calculate them, so one may still be lower."]}, "run_times": {"this_property": ["Our DFT code, r²SCAN single point with density of states (11 atoms, 175 k-points, 1,500-point k-mesh for the density of states): 10 s on 16 vCPUs (AMD EPYC)."]}}